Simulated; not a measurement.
{"formula": "Mn2V3Sb(PO4)6", "space_group": "P1", "property": "band gap and magnetic moments under pressure", "method": {"name": "r²SCAN+U (U = 1.7 eV on Mn and 1 eV on V), from cells of slightly less and more volume with the shape and atoms relaxed, at 0 K", "program": "dft", "known_error": "In our tests of r²SCAN on nine mostly stiff crystals without moments, the gap's dE/d ln V was on average 1.0 eV from the measured one and its dE/dP 7 meV per GPa, though a soft crystal's error per GPa can be many times that, and those tests say nothing of a magnet's slopes."}, "notes": ["The slopes leave out spin–orbit coupling, which can change them.", "The remaining notes are on the crystal's structure and ground state.", "In our tests on oxides, the gap in r²SCAN with a U missed measured ones by 0.5 eV on average, and was about as often too wide as too narrow.", "r²SCAN+U can choose the wrong magnetic order, or give one to a crystal that really has none.", "With a U, an order of the d orbitals can distort a crystal far more than it really does."], "caution": "Some of these results are doubtful; see the notes after them.", "structure": {"cell": {"a": 8.571, "b": 8.586, "c": 8.588, "alpha": 60.04, "beta": 60.19, "gamma": 89.8}, "sites": [["Mn", "1a", 0, 0, 0], ["Mn", "1a", 0.483, 0.4916, 0.0143], ["V", "1a", 0.071, 0.3556, 0.2843], ["V", "1a", 0.4285, 0.1399, 0.7161], ["V", "1a", 0.5761, 0.8577, 0.2842], ["Sb", "1a", 0.9311, 0.642, 0.713], ["P", "1a", 0.2532, 0.0406, 0.2043], ["P", "1a", 0.254, 0.4547, 0.5008], ["P", "1a", 0.2571, 0.7538, 0.7874], ["P", "1a", 0.7513, 0.5392, 0.4979], ["P", "1a", 0.752, 0.9597, 0.7907], ["P", "1a", 0.7537, 0.2492, 0.2076], ["O", "1a", 0.064, 0.4869, 0.6286], ["O", "1a", 0.0671, 0.8802, 0.4269], ["O", "1a", 0.0688, 0.6922, 0.8143], ["O", "1a", 0.2295, 0.0535, 0.0336], ["O", "1a", 0.2344, 0.2609, 0.6805], ["O", "1a", 0.2341, 0.9126, 0.8235], ["O", "1a", 0.2613, 0.2303, 0.1825], ["O", "1a", 0.2616, 0.4395, 0.3259], ["O", "1a", 0.2689, 0.5877, 0.9652], ["O", "1a", 0.4244, 0.6132, 0.3891], ["O", "1a", 0.429, 0.9986, 0.187], ["O", "1a", 0.4302, 0.8172, 0.5678], ["O", "1a", 0.5678, 0.9864, 0.8176], ["O", "1a", 0.5705, 0.3806, 0.6291], ["O", "1a", 0.5739, 0.1991, 0.4154], ["O", "1a", 0.7393, 0.5602, 0.6782], ["O", "1a", 0.7387, 0.7585, 0.8225], ["O", "1a", 0.7396, 0.4179, 0.0197], ["O", "1a", 0.7637, 0.7349, 0.3272], ["O", "1a", 0.7658, 0.9351, 0.9731], ["O", "1a", 0.7717, 0.0926, 0.1679], ["O", "1a", 0.9293, 0.1105, 0.5743], ["O", "1a", 0.933, 0.5041, 0.381], ["O", "1a", 0.9357, 0.3197, 0.1752]], "relaxed_in": "r²SCAN+U (U = 1.7 eV on Mn and 1 eV on V)", "starting_structure": "a calculated one from the Materials Project"}, "values": {"gap_slope_with_pressure_meV_per_GPa": 1.3, "gap_slope_with_log_volume_eV": -0.18, "least_direct_gap_slope_with_log_volume_eV": -0.16, "log_moment_slope_with_log_volume": 0.1, "hydrostatic_bulk_modulus_GPa": 140}, "ground_state": {"method": "r²SCAN+U", "program": "dft", "energy_above_hull_meV_per_atom": 15, "band_gap_eV": 1.6, "band_gap_with_spin_orbit_eV": 1.6, "magnetic_order": "ferrimagnetic", "kind_of_order_is_decided_in_this_method": false}, "notes_on_the_results": {"notes": ["With 2% less and more volume (steps of 0.02 in ln V), and the shape and atoms relaxed, in the same magnetic order, the pressure changes by +2.94 and −2.67 GPa, which is a bulk modulus of 140 GPa. Each 1% of volume changes a by 0.36%, b by 0.29% and c by 0.29%, and the angles too.", "The r²SCAN+U gap changes by +3 meV when squeezed and by −5 meV when stretched, so dE/d ln V is −0.18 eV and dE/dP is 1.3 meV per GPa.", "The least direct gap changes by +2 meV when squeezed and by −4 meV when stretched, so its dE/d ln V is −0.16 eV and its dE/dP is 1.1 meV per GPa.", "The integral of the spin density's size, which is 0.45 μB per atom, changes by −0.19% when squeezed and by +0.19% when stretched, so d ln m/d ln V is 0.10. The net moment doesn't change.", "A slope of under 1 eV in the volume is within the method's error, so even its sign is unsure.", "The remaining notes are on the crystal's structure and ground state.", "The crystal's structure is within 0.1 Å of space group R3.", "The crystal's relaxation began in space group R3 with 36 atoms in the primitive cell, and didn't keep that symmetry.", "The magnetic order is undecided, since the lowest states are too close to rank with confidence."]}, "run_times": {"this_property": ["r²SCAN+U relaxation in a fixed cell, 11 runs (36 atoms, 108 k-points, spin-polarised): from 5.0 min (1 step) to 31 min (9 steps) on 16 vCPUs (Intel Xeon), summing to 2.6 h.", "r²SCAN+U single point with band energies, 3 runs (36 atoms, 108 k-points, spin-polarised): from 2.9 min (bands at 52 k-points) to 5.1 min (bands at 51 k-points) on 16 vCPUs (Intel Xeon), summing to 12 min.", "Together these used 45 vCPU-hours."]}}